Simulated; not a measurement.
{"formula": "Hf2ZrNi4Bi4", "space_group": "I-42m", "property": "band gap under pressure", "method": {"name": "r²SCAN, from cells of slightly less and more volume with the shape and atoms relaxed, at 0 K", "program": "dft", "known_error": "In our tests of r²SCAN on nine mostly stiff crystals without moments, the gap's dE/d ln V was on average 1.0 eV from the measured one and its dE/dP 7 meV per GPa, though a soft crystal's error per GPa can be many times that."}, "notes": ["The slopes leave out spin–orbit coupling, which can change them."], "caution": "The crystal's structure or ground state is in some doubt; see the notes after the results.", "structure": {"cell": {"a": 6.191, "c": 12.17}, "sites": [["Hf", "4d", 0, 0.5, 0.25], ["Zr", "2a", 0, 0, 0], ["Ni", "8i", 0.2347, 0.2347, 0.1311], ["Bi", "4c", 0, 0.5, 0], ["Bi", "4e", 0, 0, 0.2686]], "relaxed_in": "r²SCAN", "starting_structure": "a calculated one from the Open Quantum Materials Database"}, "values": {"gap_slope_with_pressure_meV_per_GPa": 11.4, "gap_slope_with_log_volume_eV": -1.21, "least_direct_gap_slope_with_log_volume_eV": -1.42, "hydrostatic_bulk_modulus_GPa": 106}, "ground_state": {"method": "r²SCAN", "program": "dft", "energy_above_hull_meV_per_atom": 0, "band_gap_eV": 0.64, "band_gap_with_spin_orbit_eV": 0.6, "magnetic_order": "none"}, "notes_on_the_results": {"notes": ["With 2% less and more volume (steps of 0.02 in ln V), and the shape and atoms relaxed, the pressure changes by +2.23 and −2.03 GPa, which is a bulk modulus of 106 GPa. Each 1% of volume changes a by 0.33% and c by 0.35%.", "The r²SCAN gap changes by +24 meV when squeezed and by −25 meV when stretched, so dE/d ln V is −1.21 eV and dE/dP is 11.4 meV per GPa.", "The least direct gap changes by +28 meV when squeezed and by −29 meV when stretched, so its dE/d ln V is −1.42 eV and its dE/dP is 13.3 meV per GPa.", "The remaining notes are on the crystal's structure and ground state.", "Spin–orbit coupling narrows the gap in r²SCAN little, if at all. In our tests on such compounds of Pb, Bi or Po, that gap was typically 20 to 30% narrower than HSE06's, which may itself be too wide."]}, "run_times": {"this_property": ["r²SCAN relaxation in a fixed cell, 5 runs (11 atoms, 200 k-points): from 11 s (1 step) to 19 s (4 steps) on 16 vCPUs (AMD EPYC), summing to 74 s.", "r²SCAN single point with band energies, 3 runs (11 atoms, 5×5×5 k-mesh, bands at 33 k-points): 24 to 26 s each on 4 vCPUs (AMD EPYC), summing to 76 s.", "Together these used 25 vCPU-minutes."]}}